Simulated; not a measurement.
{"formula": "V2Ir5Pd", "space_group": "Amm2", "property": "plasma frequency and Fermi velocity", "method": {"name": "r²SCAN", "program": "The DFT code and BoltzTraP2 26.3.1", "known_error": "In our tests on 28 metals, its plasma frequencies missed the measured ones by 13% in the median and were mostly too high, most of all in the magnets Fe and FeSn, at 1.7 and 2.6 times the measured."}, "notes": ["BoltzTraP2 interpolated the bands from 812 irreducible k-points. The sums over the Fermi surface are at 300 K, without spin–orbit coupling. The plasma frequency is Drude's, unscreened. All electrons are taken to have one mean free path λ, which isn't calculated. Correlations that make electrons heavier are left out."], "values": {"plasma_frequency_eV": 3.89, "rms_fermi_velocity_1e5_m_per_s": 3.96, "resistivity_times_mean_free_path_1e-16_ohm_m2": 14.5, "lowest_plasma_frequency_eV": 3.68, "highest_plasma_frequency_eV": 4.02, "resistivity_times_mean_free_path_along_best_axis_1e-16_ohm_m2": 13.6, "resistivity_times_mean_free_path_along_worst_axis_1e-16_ohm_m2": 15.9}, "structure": {"cell": {"a": 4.33, "b": 5.453, "c": 9.38}, "sites": [["V", "2a", 0, 0, 0], ["V", "2b", 0.5, 0, 0.3244], ["Ir", "2a", 0, 0, 0.4939], ["Ir", "4d", 0, 0.2489, 0.2448], ["Ir", "4e", 0.5, 0.2494, 0.077], ["Pd", "2b", 0.5, 0, 0.83]], "relaxed_in": "r²SCAN", "starting_structure": "a calculated one from the Open Quantum Materials Database"}, "ground_state": {"method": "r²SCAN", "program": "dft", "energy_above_hull_meV_per_atom": 56, "magnetic_order": "none"}, "notes_on_the_results": {"notes": ["The plasma frequency is 4.02 eV along b, 3.96 along c and 3.68 along a, with a root mean square of 3.89. On their own k-mesh, these sums have 0.51 states per eV and atom at the Fermi level.", "The resistivity times λ is 13.6 × 10⁻¹⁶ Ω m² along c, 14.1 along b and 15.9 along a, with a harmonic mean of 14.5."]}, "run_times": {"this_property": ["r²SCAN single point with band energies (8 atoms, 420 k-points, bands at 135 k-points): 46 s on 4 vCPUs (Intel Xeon).", "r²SCAN single point with band energies, 4 runs (8 atoms, 420 k-points): from 10 s (bands at 320 k-points) to 26 s (bands at 812 k-points) on 16 vCPUs, summing to 66 s.", "BoltzTraP2, band interpolation and Boltzmann transport, 3 runs (8 atoms): from 5 s (7 bands, 135 irreducible k-points) to 8 s (8 bands, 812 irreducible k-points) on 4 vCPUs (Intel Xeon), summing to 19 s.", "Together these used 22 vCPU-minutes."]}}